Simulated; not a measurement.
{"formula": "ScMg2Zr", "space_group": "P4/mmm", "property": "Bader charges", "method": {"name": "r²SCAN, with Bader's analysis of the density", "program": "our DFT code", "known_error": "In our tests on over 100 crystals, our DFT code's and VASP's mean charges of an element differed by 0.01 e in the median, and by about 0.3 e at most, in perchlorates, where our DFT code's match a calculation with all the electrons."}, "notes": ["A Bader charge is not an oxidation state: in a salt it's usually smaller, and in an alloy it also counts how the atoms share the space.", "Our own script averages the atoms' charges, and gives any maximum of the density on a bond between two like atoms of a non-metal or metalloid to those atoms.", "Electrons between the atoms, as in an electride, count as an atom's unless the density has a maximum there."], "caution": "Some of these results are doubtful; see the notes after them.", "structure": {"cell": {"a": 3.483, "c": 7.422}, "sites": [["Sc", "1a", 0, 0, 0], ["Mg", "2h", 0.5, 0.5, 0.2505], ["Zr", "1b", 0, 0, 0.5]], "relaxed_in": "r²SCAN", "starting_structure": "a calculated one from the Alexandria database"}, "values": {"mean_charges_e": {"Sc": 0.96, "Mg": null, "Zr": -2.12}, "mean_basin_volumes_Å3": {"Sc": 17.5, "Mg": 11.3, "Zr": 44.4}, "electrons_outside_the_atoms_per_formula_unit": null}, "ground_state": {"method": "r²SCAN", "program": "our DFT code", "energy_above_hull_meV_per_atom": 84, "magnetic_order": "ferromagnetic", "kind_of_order_is_decided_in_this_method": false}, "notes_on_the_results": {"notes": ["The density has maxima away from the nuclei, whose 0.64 electrons per formula unit belong to no atom.", "Some are so faint that a small change of the density could remove them. Mg has +0.90 e with them and about +0.58 without, so its charge is not settled.", "The basins leave out 6% of the cell, where the density is under 0.001 electrons per bohr³ or belongs to no atom.", "The remaining notes are on the crystal's structure and ground state.", "The crystal lies 84 meV per atom above another structure of this formula, one from Alexandria in space group P4mm.", "The magnetic order is undecided, since the lowest states are too close to rank with confidence. DFT often gives a metal weak moments that the real one lacks, so this one's may not be real."]}, "run_times": {"this_property": ["Our DFT code, r²SCAN single point with Bader charges (4 atoms, 2,352 k-points, spin-polarised): 87 s on 4 vCPUs (Intel Xeon)."]}}